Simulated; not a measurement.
{"formula": "Y2MgAl3", "space_group": "P6_3/mmc", "property": "Bader charges", "method": {"name": "r²SCAN, with Bader's analysis of the density", "program": "our DFT code", "known_error": "In our tests on over 100 crystals, our DFT code's and VASP's mean charges of an element differed by 0.01 e in the median, and by about 0.3 e at most, in perchlorates, where our DFT code's match a calculation with all the electrons."}, "notes": ["A Bader charge is not an oxidation state: in a salt it's usually smaller, and in an alloy it also counts how the atoms share the space.", "Our own script averages the atoms' charges, and gives any maximum of the density on a bond between two like atoms of a non-metal or metalloid to those atoms.", "Electrons between the atoms, as in an electride, count as an atom's unless the density has a maximum there."], "structure": {"cell": {"a": 5.693, "c": 9.117}, "sites": [["Y", "4f", "1/3", "2/3", 0.0703], ["Mg", "2a", 0, 0, 0], ["Al", "6h", 0.8268, 0.6536, 0.25]], "relaxed_in": "r²SCAN", "starting_structure": "a calculated one from the Alexandria database"}, "values": {"mean_charges_e": {"Y": 1.36, "Mg": 1.41, "Al": -1.37}, "mean_basin_volumes_Å3": {"Y": 18.2, "Mg": 7.0, "Al": 28.2}}, "ground_state": {"method": "r²SCAN", "program": "our DFT code", "energy_above_hull_meV_per_atom": 25, "magnetic_order": "none"}, "run_times": {"this_property": ["Our DFT code, r²SCAN single point with Bader charges (12 atoms, 486 k-points): 22 s on 4 vCPUs (AMD EPYC)."]}}